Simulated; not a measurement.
{"material": "CrB on AlN(0001)", "family": "contacts to nitride semiconductors", "design": {"semiconductor": "AlN", "face": "(0001)", "contact": "CrB"}, "name": "CrB on AlN(0001)", "semiconductor": "AlN", "semiconductor_face": "(0001)", "contact": "CrB", "contact_structure": "relaxed from COD 9008948", "contact_space_group": "Cmcm", "spin": "none, so any magnetic order is left out", "terminating_element": null, "segregated_element": null, "method": "Periodic cells of alternating semiconductor and contact, each with two interfaces and its own orientation of the contact, which takes the strain. The learned potential PET-MAD chose each cell's endings and arrangement. Our DFT code then relaxed all but the semiconductor's middle in r²SCAN (PAW, 480 eV). A barrier joins r²SCAN's Fermi level to the bulk's HSE06 band edges through the electrostatic potential in that middle, with spin–orbit coupling in the valence edge. It is the named face's, and the interface energy is the mean of that face's and the opposite one's. The interface energy is against the bulk semiconductor and the strained contact, whose strain energy is the learned potential's, at the chemical potentials given, which are in the middle of any range that is left free, and against the pure element for any added atoms. That with no reservoir has each cell at the potentials that favour it least, of those that the two crystals allow. A relaxation has settled once its forces are under 0.12 eV/Å and the next step promises under 0.03 eV, or once they are under 0.35 eV/Å and two steps have gained under 0.03 eV.", "check_against_measurements": {"summary": "This method failed its comparison with measurements on such contacts. Against published electron barriers of 13 contacts on GaN and AlN, it was 1.16 eV off (root mean square), though studies of n-type and p-type layers differ by more than that among themselves. Within one study, the difference between two contacts was 1.00 eV off, which is worse than the 0.42 eV of predicting none. AlGaN₂, BN, most compounds and interface energies are unchecked. That comparison came before the search was made to favour stoichiometric faces, and a rerun of most of its cases was still worse than predicting none. The calculated gaps of GaN and AlN are 3.15 and 5.61 eV, against a measured 3.43 (Liu et al., MRS Proceedings) and 6.02 (Physical Review B 82, 075208, 2010). So these values are this method's, and aren't known to be a real contact's.", "properties": {}}, "notes": ["with one cell, the barrier is that of the arrangement found, and another search could give a different one", "on this polar face the barrier is rough, as the potential's slope in the semiconductor's middle is followed in a straight line to the face", "every interface is clean and at 0 K; the search lets the outer 3 to 4 Å of each crystal mix, which for a reactive metal can take up most or all of the contact, as that may be only 11 Å thick", "the search is short and can miss the lowest arrangement, and the barriers have no image lowering or band bending", "the k-mesh is shifted to leave out the zone's centre, so states at a band's very edge aren't sampled; a negative barrier means that the Fermi level lies in the band, and its size is rough", "VASP supplied the band edges' small steps from the k-mesh to the true extrema, and the spin–orbit shift", "in choosing the cells, any more or less N than a stoichiometric face has was priced at whichever end of the semiconductor's range of chemical potentials favours it least", "the search could add or remove outer atoms, so the element that meets the contact needn't be the one that usually ends this face"], "electron_barrier_eV": 2.65, "hole_barrier_eV": 2.96, "hse06_band_gap_eV": 5.61, "interface_energy_J_per_m2": 3.54, "interface_energy_with_no_reservoir_J_per_m2": 3.61, "values_are": "means over the cells", "cells_without_a_result": 0, "barrier_standard_error_eV": 0.27, "barrier_standard_error_is": "from the 0.27 eV by which such a contact's cells usually scatter", "chemical_potentials_against_the_elements_eV": {"Al": -1.63, "N": -1.63, "Cr": -0.54, "B": -0.54}, "cells": [{"contact_face": "(001)", "contact_strains_percent": [-0.2, -1.4], "area_angstrom2": 66.8, "formula": "Al72B54Cr53N72", "electron_barrier_eV": 2.65, "hole_barrier_eV": 2.96, "interface_energy_J_per_m2": 3.54, "rough_electron_barrier_at_the_opposite_face_eV": 2.06, "k_mesh": [4, 4, 1], "largest_force_eV_per_angstrom": 0.116, "relaxation_settled": true, "thickest_mixed_layer_angstrom": 0.0, "contact_atoms": 107, "contact_atoms_over_3.6_angstrom_from_the_semiconductors": 72, "structure_from_the_learned_potential": {"lattice_angstrom": [[-1.553, 8.069, 0.0], [-7.765, -2.69, 0.0], [2.557, 0.049, 36.07]], "species": ["Cr", "Cr", "Cr", "Cr", "Cr", "B", "B", "B", "B", "Cr", "B", "B", "Cr", "Cr", "B", "Cr", "B", "B", "Cr", "Cr", "B", "Cr", "B", "B", "Cr", "Cr", "Cr", "Cr", "Cr", "B", "B", "B", "B", "N", "N", "N", "N", "N", "N", "N", "N", "Al", "Al", "Al", "Al", "Al", "Al", "Al", "Al", "N", "N", "N", "N", "N", "N", "N", "N", "Al", "Al", "Al", "Al", "Al", "Al", "Al", "Al", "N", "N", "N", "N", "N", "N", "N", "N", "Al", "Al", "Al", "Al", "Al", "Al", "Al", "Al", "N", "N", "N", "N", "N", "N", "N", "N", "Al", "Al", "Al", "Al", "Al", "Al", "Al", "Al", "N", "N", "N", "N", "N", "N", "N", "N", "Al", "Al", "Al", "Al", "Al", "Al", "Al", "Al", "N", "N", "N", "N", "N", "N", "N", "N", "Al", "Al", "Al", "Al", "Al", "Al", "Al", "Al", "N", "N", "N", "N", "N", "N", "N", "N", "Al", "Al", "Al", "Al", "Al", "Al", "Al", "Al", "N", "N", "N", "N", "N", "N", "N", "N", "Al", "Al", "Al", "Al", "Al", "Al", "Al", "Al", "N", "N", "N", "N", "N", "N", "N", "N", "Al", "Al", "Al", "Al", "Al", "Al", "Al", "Al", "B", "B", "Cr", "Cr", "B", "B", "B", "B", "B", "B", "Cr", "Cr", "Cr", "Cr", "B", "B", "B", "B", "B", "Cr", "Cr", "Cr", "B", "Cr", "Cr", "Cr", "Cr", "Cr", "Cr", "B", "B", "B", "Cr", "B", "Cr", "B", "Cr", "B", "B", "B", "B", "B", "B", "B", "Cr", "Cr", "Cr", "Cr", "Cr", "Cr", "Cr", "Cr", "Cr", "Cr", "Cr", "Cr", "B", "B", "B", "B", "B", "B", "B", "B", "B", "B", "B", "B", "Cr", "Cr", "Cr", "Cr", "Cr", "Cr"], "cartesian_positions_angstrom": [[-7.696, 1.843, -14.866], [-5.881, -0.393, -14.855], [-5.61, 5.43, -14.848], [-1.753, 6.764, -14.845], [-3.813, 3.201, -14.825], [-7.359, 4.008, -14.818], [-5.539, 1.778, -14.812], [-3.699, -0.474, -14.807], [-7.612, -1.841, -14.78], [-1.997, 0.954, -14.771], [-3.446, 5.342, -14.769], [-1.645, 3.111, -14.76], [-7.721, 5.578, -13.41], [-5.97, 3.303, -13.376], [-8.174, 3.408, -13.376], [-4.15, 1.045, -13.367], [-6.319, 1.15, -13.365], [-4.488, -1.083, -13.364], [-3.904, 6.851, -13.335], [-7.979, -0.324, -13.312], [-0.577, 0.126, -13.277], [-2.033, 4.606, -13.278], [-2.441, 2.476, -13.266], [-4.226, 4.734, -13.264], [-7.718, 1.982, -12.06], [-5.93, -0.338, -12.048], [-4.101, 3.062, -12.029], [-5.773, 5.474, -12.017], [-1.993, 0.934, -11.962], [-7.499, -2.149, -11.836], [-1.58, 3.08, -11.816], [-3.66, -0.41, -11.801], [-3.442, 5.295, -11.762], [-7.759, -2.622, -10.386], [-3.096, 0.004, -10.348], [-1.601, 2.651, -10.329], [-7.776, 2.624, -10.271], [-3.15, 5.392, -10.269], [-4.621, 2.713, -10.179], [-6.178, 0.005, -10.179], [-6.189, 5.341, -10.153], [-7.765, 4.448, -9.751], [-3.086, 7.181, -9.725], [-1.589, 4.487, -9.69], [-7.743, -0.858, -9.666], [-6.172, 1.805, -9.648], [-4.651, -0.931, -9.636], [-3.153, 1.782, -9.606], [-4.666, 4.47, -9.569], [-3.094, 7.178, -7.844], [-7.791, 4.478, -7.84], [-1.569, 4.472, -7.817], [-7.777, -0.89, -7.799], [-6.208, 1.803, -7.772], [-4.641, -0.894, -7.771], [-3.094, 1.775, -7.763], [-4.65, 4.482, -7.721], [-7.775, 2.692, -7.188], [-7.764, -2.688, -7.182], [-6.231, 5.371, -7.173], [-6.209, 0.004, -7.172], [-3.101, 5.389, -7.159], [-1.552, 2.692, -7.15], [-3.091, -0.015, -7.15], [-4.657, 2.684, -7.138], [-6.213, -0.002, -5.288], [-7.771, 2.691, -5.298], [-3.099, -0.006, -5.278], [-4.656, 2.684, -5.267], [-6.222, 5.376, -5.288], [-0.003, 0.0, -5.298], [-1.552, 2.692, -5.278], [-3.1, 5.387, -5.283], [-7.762, -0.898, -4.67], [-1.552, 4.486, -4.667], [-4.661, -0.9, -4.671], [-6.217, 1.792, -4.672], [-7.769, 4.481, -4.672], [-3.101, 7.173, -4.662], [-3.104, 1.79, -4.663], [-4.661, 4.485, -4.674], [-7.765, -0.897, -2.781], [-1.553, 4.483, -2.781], [-4.659, -0.897, -2.781], [-6.212, 1.793, -2.781], [-7.765, 4.483, -2.781], [-3.106, 7.173, -2.781], [-3.106, 1.793, -2.781], [-4.659, 4.483, -2.781], [-6.212, 0.0, -2.193], [-7.765, 2.69, -2.193], [-3.106, 0.0, -2.193], [-4.659, 2.69, -2.193], [-6.212, 5.38, -2.193], [0.0, 0.0, -2.193], [-1.553, 2.69, -2.193], [-3.106, 5.38, -2.193], [-6.212, 0.0, -0.294], [-7.765, 2.69, -0.294], [-3.106, 0.0, -0.294], [-4.659, 2.69, -0.294], [-6.212, 5.38, -0.294], [0.0, 0.0, -0.294], [-1.553, 2.69, -0.294], [-3.106, 5.38, -0.294], [-7.765, -0.897, 0.294], [-1.553, 4.483, 0.294], [-4.659, -0.897, 0.294], [-6.212, 1.793, 0.294], [-7.765, 4.483, 0.294], [-3.106, 7.173, 0.294], [-3.106, 1.793, 0.294], [-4.659, 4.483, 0.294], [-7.765, -0.897, 2.193], [-1.553, 4.483, 2.193], [-4.659, -0.897, 2.193], [-6.212, 1.793, 2.193], [-7.765, 4.483, 2.193], [-3.106, 7.173, 2.193], [-3.106, 1.793, 2.193], [-4.659, 4.483, 2.193], [-6.212, 0.0, 2.781], [-7.765, 2.69, 2.781], [-3.106, 0.0, 2.781], [-4.659, 2.69, 2.781], [-6.212, 5.38, 2.781], [0.0, 0.0, 2.781], [-1.553, 2.69, 2.781], [-3.106, 5.38, 2.781], [-6.208, -0.003, 4.691], [-7.773, 2.684, 4.689], [-3.102, 0.007, 4.694], [-4.647, 2.69, 4.691], [-6.201, 5.377, 4.691], [-0.01, -0.001, 4.692], [-1.565, 2.697, 4.687], [-3.107, 5.378, 4.691], [-7.78, -0.887, 5.24], [-1.564, 4.482, 5.277], [-4.647, -0.897, 5.257], [-6.205, 1.801, 5.244], [-7.764, 4.484, 5.24], [-3.116, 7.163, 5.269], [-3.101, 1.794, 5.285], [-4.648, 4.477, 5.275], [-6.199, 1.81, 7.14], [-7.764, 4.489, 7.137], [-7.795, -0.873, 7.138], [-4.637, -0.896, 7.176], [-4.639, 4.47, 7.203], [-3.124, 7.152, 7.197], [-3.089, 1.791, 7.233], [-1.575, 4.486, 7.216], [-6.221, 0.006, 7.652], [-0.006, 0.017, 7.668], [-6.206, 5.366, 7.709], [-7.758, 2.695, 7.701], [-4.659, 2.678, 7.778], [-3.096, -0.0, 7.778], [-3.118, 5.378, 7.811], [-1.545, 2.704, 7.803], [-6.228, 0.002, 9.518], [-0.016, 0.041, 9.534], [-7.746, 2.695, 9.592], [-6.21, 5.364, 9.616], [-4.666, 2.657, 9.719], [-3.091, -0.001, 9.798], [-3.138, 5.385, 9.866], [-1.535, 2.728, 9.828], [-4.703, -0.92, 10.112], [-7.796, 4.506, 10.141], [-6.255, 1.743, 10.214], [-7.703, -0.887, 10.259], [-3.035, 7.23, 10.297], [-1.494, 4.565, 10.314], [-4.744, 4.437, 10.367], [-3.109, 1.811, 10.378], [-1.225, 6.946, 12.017], [-5.44, -0.224, 12.039], [-3.038, 5.508, 12.422], [-1.263, 3.177, 12.481], [-6.896, 0.498, 12.453], [-4.793, 4.132, 12.522], [-0.888, 5.339, 12.483], [-2.686, 7.68, 12.501], [-2.968, 1.844, 12.549], [-6.53, 6.303, 12.558], [-3.337, -0.293, 12.45], [-7.118, -1.705, 12.64], [-5.144, 1.867, 12.593], [-6.979, 4.138, 12.683], [-1.696, 4.725, 13.919], [-3.501, 6.994, 13.914], [-7.642, -0.16, 13.955], [-5.52, 3.429, 13.962], [-3.721, 1.18, 13.96], [-7.259, 2.007, 13.979], [-1.55, 1.089, 14.005], [-3.384, 3.346, 14.002], [-7.328, 5.67, 14.025], [-5.18, 5.594, 14.027], [-1.326, 6.898, 14.093], [-5.454, -0.235, 14.109], [-1.248, 3.243, 15.436], [-3.057, 5.488, 15.437], [-3.317, -0.333, 15.433], [-0.9, 5.374, 15.446], [-2.961, 1.82, 15.437], [-4.774, 4.059, 15.446], [-7.202, -1.688, 15.456], [-2.726, 7.638, 15.446], [-5.128, 1.906, 15.443], [-6.868, 0.477, 15.455], [-6.939, 4.139, 15.458], [-6.579, 6.298, 15.48], [-7.374, 5.652, 16.914], [-7.634, -0.173, 16.906], [-3.491, 6.998, 16.897], [-1.677, 4.753, 16.899], [-3.746, 1.175, 16.892], [-5.558, 3.413, 16.898], [-1.323, 6.913, 16.913], [-1.581, 1.089, 16.899], [-5.203, 5.572, 16.908], [-3.392, 3.332, 16.899], [-5.469, -0.254, 16.923], [-7.274, 1.985, 16.907], [-3.319, -0.339, 18.346], [-5.131, 1.9, 18.345], [-7.205, -1.687, 18.362], [-6.944, 4.142, 18.355], [-1.247, 3.244, 18.354], [-3.058, 5.486, 18.349], [-6.594, 6.3, 18.365], [-6.853, 0.467, 18.366], [-2.705, 7.647, 18.352], [-0.894, 5.4, 18.358], [-2.963, 1.819, 18.346], [-4.777, 4.059, 18.348], [-7.384, 5.661, 19.821], [-7.629, -0.178, 19.833], [-3.484, 7.001, 19.8], [-1.669, 4.758, 19.815], [-3.746, 1.176, 19.792], [-5.561, 3.412, 19.792], [-1.322, 6.912, 19.809], [-1.581, 1.094, 19.806], [-5.208, 5.574, 19.801], [-3.392, 3.337, 19.796], [-5.467, -0.257, 19.816], [-7.277, 1.978, 19.811]]}, "structure_relaxed_in_r2scan": {"lattice_angstrom": [[-1.553, 8.069, 0.0], [-7.765, -2.69, 0.0], [2.609, 0.028, 36.165]], "species": ["Cr", "Cr", "Cr", "Cr", "Cr", "B", "B", "B", "B", "Cr", "B", "B", "Cr", "Cr", "B", "Cr", "B", "B", "Cr", "Cr", "B", "Cr", "B", "B", "Cr", "Cr", "Cr", "Cr", "Cr", "B", "B", "B", "B", "N", "N", "N", "N", "N", "N", "N", "N", "Al", "Al", "Al", "Al", "Al", "Al", "Al", "Al", "N", "N", "N", "N", "N", "N", "N", "N", "Al", "Al", "Al", "Al", "Al", "Al", "Al", "Al", "N", "N", "N", "N", "N", "N", "N", "N", "Al", "Al", "Al", "Al", "Al", "Al", "Al", "Al", "N", "N", "N", "N", "N", "N", "N", "N", "Al", "Al", "Al", "Al", "Al", "Al", "Al", "Al", "N", "N", "N", "N", "N", "N", "N", "N", "Al", "Al", "Al", "Al", "Al", "Al", "Al", "Al", "N", "N", "N", "N", "N", "N", "N", "N", "Al", "Al", "Al", "Al", "Al", "Al", "Al", "Al", "N", "N", "N", "N", "N", "N", "N", "N", "Al", "Al", "Al", "Al", "Al", "Al", "Al", "Al", "N", "N", "N", "N", "N", "N", "N", "N", "Al", "Al", "Al", "Al", "Al", "Al", "Al", "Al", "N", "N", "N", "N", "N", "N", "N", "N", "Al", "Al", "Al", "Al", "Al", "Al", "Al", "Al", "B", "B", "Cr", "Cr", "B", "B", "B", "B", "B", "B", "Cr", "Cr", "Cr", "Cr", "B", "B", "B", "B", "B", "Cr", "Cr", "Cr", "B", "Cr", "Cr", "Cr", "Cr", "Cr", "Cr", "B", "B", "B", "Cr", "B", "Cr", "B", "Cr", "B", "B", "B", "B", "B", "B", "B", "Cr", "Cr", "Cr", "Cr", "Cr", "Cr", "Cr", "Cr", "Cr", "Cr", "Cr", "Cr", "B", "B", "B", "B", "B", "B", "B", "B", "B", "B", "B", "B", "Cr", "Cr", "Cr", "Cr", "Cr", "Cr"], "cartesian_positions_angstrom": [[-7.766, 1.835, -14.838], [-5.947, -0.408, -14.832], [-5.687, 5.409, -14.824], [-1.814, 6.752, -14.828], [-3.877, 3.182, -14.798], [-7.42, 4.0, -14.804], [-5.601, 1.771, -14.792], [-3.765, -0.49, -14.793], [-7.686, -1.865, -14.758], [-2.058, 0.945, -14.757], [-3.52, 5.329, -14.768], [-1.716, 3.103, -14.747], [-7.798, 5.57, -13.404], [-6.039, 3.299, -13.372], [-8.256, 3.414, -13.347], [-4.211, 1.03, -13.36], [-6.375, 1.157, -13.326], [-4.555, -1.099, -13.347], [-3.975, 6.835, -13.337], [-8.041, -0.326, -13.324], [-0.64, 0.094, -13.227], [-2.117, 4.594, -13.278], [-2.49, 2.481, -13.247], [-4.298, 4.721, -13.266], [-7.755, 2.001, -12.055], [-5.966, -0.326, -12.042], [-4.125, 3.067, -12.043], [-5.791, 5.476, -12.022], [-2.086, 0.923, -11.989], [-7.536, -2.198, -11.794], [-1.599, 3.076, -11.79], [-3.742, -0.426, -11.782], [-3.482, 5.256, -11.733], [-7.747, -2.617, -10.328], [-3.093, 0.011, -10.332], [-1.604, 2.656, -10.297], [-7.771, 2.624, -10.227], [-3.154, 5.398, -10.244], [-4.628, 2.717, -10.145], [-6.184, 0.012, -10.126], [-6.195, 5.344, -10.103], [-7.758, 4.452, -9.742], [-3.081, 7.182, -9.726], [-1.592, 4.492, -9.69], [-7.745, -0.847, -9.659], [-6.17, 1.812, -9.647], [-4.664, -0.932, -9.648], [-3.162, 1.787, -9.613], [-4.675, 4.469, -9.584], [-3.091, 7.182, -7.817], [-7.785, 4.479, -7.8], [-1.568, 4.474, -7.787], [-7.775, -0.886, -7.767], [-6.203, 1.805, -7.741], [-4.633, -0.89, -7.745], [-3.088, 1.775, -7.742], [-4.642, 4.484, -7.7], [-7.77, 2.693, -7.192], [-7.76, -2.685, -7.183], [-6.222, 5.373, -7.186], [-6.201, 0.007, -7.182], [-3.098, 5.391, -7.164], [-1.551, 2.694, -7.154], [-3.087, -0.014, -7.154], [-4.651, 2.687, -7.149], [-6.209, -0.001, -5.277], [-7.768, 2.69, -5.283], [-3.095, -0.004, -5.264], [-4.651, 2.685, -5.257], [-6.218, 5.377, -5.277], [0.0, 0.002, -5.282], [-1.55, 2.694, -5.265], [-3.097, 5.39, -5.27], [-7.76, -0.895, -4.68], [-1.55, 4.488, -4.676], [-4.658, -0.9, -4.683], [-6.213, 1.793, -4.684], [-7.765, 4.482, -4.683], [-3.098, 7.176, -4.67], [-3.101, 1.791, -4.672], [-4.658, 4.486, -4.686], [-7.765, -0.897, -2.781], [-1.553, 4.483, -2.781], [-4.659, -0.897, -2.781], [-6.212, 1.793, -2.781], [-7.765, 4.483, -2.781], [-3.106, 7.173, -2.781], [-3.106, 1.793, -2.781], [-4.659, 4.483, -2.781], [-6.212, 0.0, -2.193], [-7.765, 2.69, -2.193], [-3.106, 0.0, -2.193], [-4.659, 2.69, -2.193], [-6.212, 5.38, -2.193], [0.0, 0.0, -2.193], [-1.553, 2.69, -2.193], [-3.106, 5.38, -2.193], [-6.212, 0.0, -0.294], [-7.765, 2.69, -0.294], [-3.106, 0.0, -0.294], [-4.659, 2.69, -0.294], [-6.212, 5.38, -0.294], [0.0, 0.0, -0.294], [-1.553, 2.69, -0.294], [-3.106, 5.38, -0.294], [-7.765, -0.897, 0.294], [-1.553, 4.483, 0.294], [-4.659, -0.897, 0.294], [-6.212, 1.793, 0.294], [-7.765, 4.483, 0.294], [-3.106, 7.173, 0.294], [-3.106, 1.793, 0.294], [-4.659, 4.483, 0.294], [-7.765, -0.897, 2.193], [-1.553, 4.483, 2.193], [-4.659, -0.897, 2.193], [-6.212, 1.793, 2.193], [-7.765, 4.483, 2.193], [-3.106, 7.173, 2.193], [-3.106, 1.793, 2.193], [-4.659, 4.483, 2.193], [-6.212, 0.0, 2.781], [-7.765, 2.69, 2.781], [-3.106, 0.0, 2.781], [-4.659, 2.69, 2.781], [-6.212, 5.38, 2.781], [0.0, 0.0, 2.781], [-1.553, 2.69, 2.781], [-3.106, 5.38, 2.781], [-6.207, 0.005, 4.678], [-7.769, 2.693, 4.68], [-3.1, 0.009, 4.681], [-4.649, 2.698, 4.677], [-6.202, 5.381, 4.68], [-0.002, 0.005, 4.68], [-1.557, 2.704, 4.674], [-3.103, 5.383, 4.678], [-7.775, -0.884, 5.255], [-1.559, 4.489, 5.29], [-4.648, -0.893, 5.267], [-6.204, 1.808, 5.258], [-7.76, 4.49, 5.264], [-3.108, 7.168, 5.278], [-3.098, 1.803, 5.282], [-4.647, 4.487, 5.286], [-6.197, 1.82, 7.142], [-7.758, 4.497, 7.155], [-7.785, -0.872, 7.14], [-4.642, -0.887, 7.166], [-4.639, 4.488, 7.193], [-3.11, 7.163, 7.18], [-3.091, 1.806, 7.189], [-1.562, 4.494, 7.206], [-6.219, 0.019, 7.689], [-0.003, 0.023, 7.715], [-6.199, 5.381, 7.754], [-7.753, 2.7, 7.746], [-4.648, 2.693, 7.789], [-3.09, 0.016, 7.772], [-3.109, 5.387, 7.836], [-1.548, 2.705, 7.812], [-6.228, 0.028, 9.541], [-0.019, 0.044, 9.577], [-7.744, 2.707, 9.626], [-6.204, 5.389, 9.65], [-4.643, 2.686, 9.696], [-3.088, 0.022, 9.694], [-3.116, 5.391, 9.808], [-1.546, 2.717, 9.769], [-4.682, -0.876, 10.146], [-7.794, 4.519, 10.205], [-6.226, 1.781, 10.26], [-7.709, -0.87, 10.286], [-3.078, 7.23, 10.318], [-1.495, 4.538, 10.34], [-4.717, 4.455, 10.398], [-3.109, 1.804, 10.37], [-1.266, 6.893, 12.092], [-5.455, -0.295, 12.122], [-3.061, 5.459, 12.574], [-1.277, 3.151, 12.664], [-6.921, 0.449, 12.515], [-4.804, 4.091, 12.575], [-0.924, 5.283, 12.548], [-2.731, 7.632, 12.562], [-2.996, 1.81, 12.6], [-6.565, 6.23, 12.64], [-3.389, -0.33, 12.682], [-7.147, -1.737, 12.727], [-5.155, 1.792, 12.7], [-7.029, 4.106, 12.784], [-1.713, 4.697, 14.017], [-3.521, 6.959, 14.01], [-7.65, -0.19, 14.043], [-5.544, 3.384, 14.013], [-3.73, 1.163, 14.053], [-7.289, 1.97, 14.081], [-1.581, 1.057, 14.091], [-3.409, 3.316, 14.091], [-7.359, 5.623, 14.113], [-5.215, 5.551, 14.112], [-1.35, 6.874, 14.168], [-5.464, -0.292, 14.2], [-1.264, 3.214, 15.519], [-3.08, 5.451, 15.521], [-3.336, -0.367, 15.512], [-0.927, 5.347, 15.539], [-2.982, 1.78, 15.537], [-4.804, 4.009, 15.532], [-7.228, -1.726, 15.528], [-2.756, 7.598, 15.542], [-5.147, 1.86, 15.508], [-6.892, 0.435, 15.549], [-6.958, 4.087, 15.531], [-6.604, 6.243, 15.576], [-7.394, 5.61, 17.009], [-7.653, -0.211, 17.002], [-3.52, 6.966, 16.996], [-1.697, 4.719, 16.996], [-3.769, 1.135, 16.991], [-5.577, 3.37, 16.994], [-1.339, 6.883, 16.995], [-1.602, 1.054, 16.983], [-5.219, 5.534, 16.978], [-3.412, 3.298, 16.978], [-5.484, -0.289, 16.987], [-7.296, 1.957, 16.99], [-3.342, -0.375, 18.477], [-5.153, 1.861, 18.462], [-7.221, -1.716, 18.476], [-6.96, 4.106, 18.476], [-1.264, 3.208, 18.47], [-3.078, 5.453, 18.459], [-6.613, 6.265, 18.458], [-6.869, 0.432, 18.459], [-2.729, 7.608, 18.446], [-0.917, 5.366, 18.453], [-2.985, 1.78, 18.442], [-4.796, 4.027, 18.442], [-7.397, 5.633, 19.934], [-7.642, -0.207, 19.942], [-3.496, 6.966, 19.912], [-1.686, 4.725, 19.922], [-3.758, 1.149, 19.908], [-5.566, 3.383, 19.899], [-1.338, 6.882, 19.913], [-1.593, 1.06, 19.906], [-5.227, 5.544, 19.918], [-3.406, 3.306, 19.895], [-5.483, -0.29, 19.932], [-7.291, 1.949, 19.92]]}}], "notes_on_the_results": {"notes": ["the search could add or remove atoms at the chemical potentials given, as if from a reservoir, and the interface energy includes what that gained; had the two crystals been their only source, with pure elements left over, the same cells would give 3.61 J/m², or less if those elements reacted in turn"]}, "run_times": ["structure search with the learned potential PET-MAD, 6 runs (128 to 286 atoms): 672 to 1,450 s each on 16 vCPUs (AMD EPYC, Intel Xeon).", "r²SCAN relaxation in our DFT code (251 atoms): 284 s on 16 vCPUs (Intel Xeon).", "r²SCAN single point in our DFT code (251 atoms): 2,068 s on 16 vCPUs (AMD EPYC)."]}